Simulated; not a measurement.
{"formula": "Na3SbO3", "space_group": "I-43m", "property": "point defect", "of": {"defect": "Cr on Sb's site"}, "method": {"name": "DD-RSH-CAM supercell at one k-point, with the atoms held where r²SCAN left them after a search in PBEsol, and corrected for its size", "program": "Our DFT code for the hybrid's energies, with VASP 6.6.1 for the search and the defect's orbitals, our DFT code for the band gap and the permittivities, and pydefect 0.10.1 for the correction", "known_error": "Only four levels of V to Ni in semiconductors were checked, which were 0.5 eV from measured ones on average and up to 1.2. Those checks against measurement, and any on this hybrid's levels in the notes, took its energies from VASP, and weren't repeated with our DFT code's, which are used here."}, "notes": ["Only the nearest neighbours are listed, so longer bonds may be left out.", "In our tests on nine oxides of Zn, Cd or main-group metals, DD-RSH-CAM's gap was always wider than the measured one, by 0.7 eV on average. So this gap may be too wide, and levels may lie nearer one edge or both than is given.", "The remaining notes are on the crystal's structure and ground state.", "The gap in r²SCAN is typically 20 to 30% too narrow, by our tests."], "caution": "Some of these results are doubtful; see the notes after them.", "structure": {"cell": {"a": 9.465}, "sites": [["Na", "24g", 0.1216, 0.1216, 0.3972], ["Sb", "8c", 0.3547, 0.3547, 0.3547], ["O", "24g", 0.1304, 0.1304, 0.6486]], "relaxed_in": "r²SCAN", "starting_structure": "a calculated one from the Materials Project"}, "values": {"host_band_gap_eV": 5.48, "stable_charges": [1, 0, -1], "transition_levels": [{"charges": "+1/0", "above_valence_band_eV": 0.99, "below_conduction_band_eV": 4.48}, {"charges": "0/-1", "above_valence_band_eV": 4.31, "below_conduction_band_eV": 1.16}]}, "ground_state": {"method": "r²SCAN", "program": "our DFT code", "energy_above_hull_meV_per_atom": 0, "magnetic_order": "none"}, "notes_on_the_results": {"notes": ["Charges from +3 to −1 were calculated, in a supercell of 56 atoms whose images lie 9.5 Å apart. There, at one mean-value k-point, away from Γ, VASP relaxed 23 defect structures with PBEsol, and then, with r²SCAN, the best at each charge that the defect held. A relaxation stops, often at its first step in the second functional, once it is predicted to gain under 4 meV more in the first or 8 meV in the second, and that gain is counted. One that runs out of steps may have up to 50 meV left. The size correction (after Kumagai and Oba) uses a static permittivity of 6.5.", "VASP then ran DD-RSH-CAM on four of the defect's structures and on the perfect cell, with the atoms held. Those are the states that were stable in r²SCAN or might become so, with any other spin that lay lowest in PBEsol but that neither of the two could hold, and the hybrid hasn't tested any other charge. The valence-band top is the perfect cell's highest level, moved by r²SCAN's step from its k-point to the true top, and the gap of 5.5 eV is DD-RSH-CAM's by our DFT code. These values leave out spin–orbit coupling, which narrows the ground state's gap by 0.05 eV. DD-RSH-CAM's share of exact exchange falls from 100% at short range to 31% at long range, which is the inverse of the crystal's electronic permittivity, and is half way between at 0.4 Å. Our DFT code then ran each of VASP's DD-RSH-CAM supercells again, with its own PAW files, starting from VASP's spins, and sought no other spin. The hybrid's energies and forces, the potentials for its size corrections and the perfect cell's levels are all our DFT code's. VASP's runs give only the shapes and heights of the defect's orbitals, which decide whether a state counts, and the atoms' shares of the spin.", "As the Fermi level rises through the gap, the defect's charge goes from +1 to 0, then −1. (+1/0) lies 0.99 eV above the valence-band top and 4.48 eV below the conduction-band bottom. (0/−1) lies 4.31 eV above the valence-band top and 1.16 eV below the conduction-band bottom.", "Counting from the valence-band top, the study from r²SCAN's energies, in HSE06's gap of 4.1 eV, has (+1/0) at 1.20 eV; (0/−1) at 3.23 eV. That puts (+1/0) 2.88 eV and (0/−1) 0.85 eV below HSE06's conduction-band bottom.", "At a charge of +1, with two unpaired electrons and 87% of the atoms' spin on one Cr, it has 3 O at 1.68 to 1.72 Å, where Sb had 3 O at 1.96 Å, and lies 0.5 Å off the site. At a charge of 0, with three unpaired electrons and 97% of the atoms' spin on one Cr, it has 3 O at 1.78 Å, where Sb had 3 O at 1.96 Å, and lies 0.5 Å off the site. At a charge of −1, with two unpaired electrons and 90% of the atoms' spin on one Cr, it has 3 O at 1.79 Å, where Sb had 3 O at 1.96 Å, and lies 0.5 Å off the site.", "At a charge of −1, DD-RSH-CAM leaves a force of 1.0 eV/Å, net of any in the perfect cell, on an atom, so that state might gain up to some tenths of an eV by relaxing.", "At a charge of +3 and +1 at least one starting structure didn't settle, or rearranged the whole cell, and is left out. Where Cr has a partly filled d or f shell, its levels are less sure, since its structures and spins come from semilocal functionals, and a hybrid too can misplace such a shell.", "In r²SCAN another spin lay about as low at a charge of +1. The hybrid may not have been run with that spin, so such a charge may be more stable than it seems here."]}, "run_times": {"this_property": ["Our DFT code, r²SCAN DFPT permittivity and Born charges with their ground state (28 atoms, 3×3×3 k-mesh, further k-points of its own for the field's response): 16 s on 16 vCPUs (AMD EPYC).", "Our DFT code, RPA@r²SCAN dielectric matrix at one q-point with its ground state (28 atoms, 1 k-point, 1,769 empty bands, 150 eV screening cutoff): 62 s on 16 vCPUs (Intel Xeon).", "Our DFT code, DD-RSH-CAM single point (28 atoms, 3×3×3 k-mesh): 59 s on 16 vCPUs (Intel Xeon).", "Our DFT code, DD-RSH-CAM's screened stand-in single point with band energies (28 atoms, 3×3×3 k-mesh, bands at 2 k-points): 60 s on 16 vCPUs (AMD EPYC).", "Our DFT code, HSE06 single point with band energies (28 atoms, 3×3×3 k-mesh, bands at 2 k-points): 69 s on 16 vCPUs (AMD EPYC).", "Our DFT code, r²SCAN single point with band energies (28 atoms, 4×4×4 k-mesh, bands at 4 k-points): 17 s on 4 vCPUs (AMD EPYC).", "Our DFT code, r²SCAN DFPT Γ-point phonons, permittivity and Born charges with their ground state (28 atoms, 3×3×3 k-mesh, further k-points of its own for the field's response): 50 s on 16 vCPUs (AMD EPYC).", "pydefect, finite-size charge corrections, 28 runs: 1 to 4 s each on 4 vCPUs, summing to 67 s.", "Our DFT code, DD-RSH-CAM single point of a supercell, 5 runs (56 atoms, 1 k-point): from 5.3 min to 13 min (both of those: spin-polarised) on 4 vCPUs (Intel Xeon), summing to 42 min.", "Its runs, timed or not, include those on the perfect crystal, and the semilocal search for the defect's structures."]}}